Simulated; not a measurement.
{"material": "Be(0001) on Ti-ended PbTiO₃(100) (tetragonal perovskite structure)", "family": "metal films on ceramics with which they would react", "design": {"metal": "Be(0001)", "substrate": "PbTiO3(100):Ti"}, "interface": "Be(0001) on Ti-ended PbTiO₃(100) (tetragonal perovskite structure)", "metal_structure": "hcp", "model": "A clean film on a clean face, at 0 K. It is strained to a common cell with at least six of its atoms to a layer, and never to a smaller one or a multiple of that, even where the two lattices match, so it usually meets the face at many different sites. The work of adhesion is the work to part them, or twice the metal's surface energy if that is less. The contact angle follows from it by the Young–Dupré equation.", "method": "r²SCAN+rVV10 with PAW at 450 eV, in the DFT code. The learned potential PET-MAD searched for the face's reconstruction and the film's placing, and DFT relaxed the lowest that it found, with the ceramic's lower half held and the film's outer layers rigid. There is no dipole correction. Each material's crystal and surface energy, and an insulator's band edges, were calculated once beforehand, and aren't among this design's timed runs.", "check_against_measurements": {"summary": "This method failed its check. On 45 pairs that would react, changes in the work of adhesion were 1.3 J/m² from those of liquid drops, mostly read at second hand, where 0.45 was allowed and predicting none gives 0.94. Under half of the large changes had the right sign. The drops' works were divided by 0.78, for temperature. A real drop lies on the products of its reaction, while this film lies on the unreacted crystal. The angle was not scored, and the height and any barrier are unchecked.", "properties": {}}, "warnings": ["This face's ending names its highest atoms, or an ionic crystal's highest cation, which needn't make up its whole outer plane.", "A barrier below about 1 eV may be no barrier at all, since r²SCAN's Fermi level stops near its own conduction edge, which lies up to 0.8 eV below HSE06's.", "There is no Hubbard U, and no spin unless the metal is a magnet, so electrons that pass to the oxide's cations are poorly described.", "There is no spin–orbit coupling, which weakens the bonds of metallic bismuth, and lowers the conduction edge of a compound of lead or bismuth."], "caution": "Some of these results are doubtful; see the notes after them.", "work_of_adhesion_J_per_m2": 1.13, "work_to_part_J_per_m2": 1.13, "work_to_part_before_sides_relax_J_per_m2": 2.4, "work_to_part_by_PET_MAD_J_per_m2": 0.69, "given_back_as_sides_relax_J_per_m2": {"film": 0.91, "ceramic": 0.36}, "contact_angle_degrees": 116, "metal_surface_energy_J_per_m2": 1.99, "ceramic_surface_energy_mean_of_both_faces_J_per_m2": 1.07, "first_layer_above_highest_ceramic_atom_angstrom": 2.16, "first_layer_to_nearest_ceramic_atom": {"Be–Ti": {"least_angstrom": 2.59, "mean_angstrom": 3.02, "film_atoms": 15, "film_atoms_near_the_least": 7, "near_means_within_angstrom": 0.35}, "Be–O": {"least_angstrom": 1.55, "mean_angstrom": 2.69, "film_atoms": 15, "film_atoms_near_the_least": 4, "near_means_within_angstrom": 0.35}, "Be–Pb": {"least_angstrom": 3.79, "mean_angstrom": 4.64, "film_atoms": 15, "film_atoms_near_the_least": 3, "near_means_within_angstrom": 0.35}}, "in_the_top_angstrom_of_a_cell_of_the_bare_face": "2 O and 1 Ti", "area_angstrom2": 65.3, "film_principal_strains": [0.0393, -0.0527], "angle_as_laid_between_film_shortest_in_plane_bond_and_face_shortest_repeat_degrees": 15.2, "k_mesh": [3, 3, 1], "electron_barrier_with_HSE06_edges_eV": 0.78, "ceramic_HSE06_gap_on_its_mesh_eV": 2.93, "barrier_range_over_the_middle_atoms_eV": 0.18, "barrier_definition": "The bulk's HSE06 conduction edge, lined up on the electrostatic potential at the slab's middle atoms, less the slab's r²SCAN+rVV10 Fermi level. The range is the span of those atoms' line-ups. That span is between single sites of a thin, relaxed slab, and isn't the mean's error. In 173 test designs the innermost atoms alone moved the mean by at most about 0.25 eV.", "bulk_HSE06_and_r2SCAN_edges_seconds_on_16_CPUs": 9, "crystals": ["PbTiO₃ is indexed in P4mm, with a = 3.874 Å, c = 4.215 Å, as DFT relaxed it. It started from the Crystallography Open Database's entry 2107521, which PET-MAD relaxed first."], "structure_relaxed_by_PET_MAD": {"cell_angstrom": [[7.749, 0.0, 0.0], [0.0, 8.43, 0.0], [0.0, 0.0, 28.728]], "elements": ["Ti", "Ti", "Ti", "Ti", "O", "O", "O", "O", "O", "O", "O", "O", "Pb", "Pb", "Pb", "Pb", "O", "O", "O", "O", "Ti", "Ti", "Ti", "Ti", "O", "O", "O", "O", "O", "O", "O", "O", "Pb", "Pb", "Pb", "Pb", "O", "O", "O", "O", "Ti", "Ti", "Ti", "Ti", "O", "O", "O", "O", "O", "O", "O", "O", "Pb", "Pb", "Pb", "Pb", "O", "O", "O", "O", "Be", "Be", "Be", "Be", "Be", "Be", "Be", "Be", "Be", "Be", "Be", "Be", "Be", "Be", "Be", "Be", "Be", "Be", "Be", "Be", "Be", "Be", "Be", "Be", "Be", "Be", "Be", "Be", "Be", "Be", "Be", "Be", "Be", "Be", "Be", "Be", "Be", "Be", "Be", "Be", "Be", "Be", "Be", "Be", "Be", "Be", "Be", "Be", "Be", "Be", "Be", "Be", "Be", "Be", "Be", "Be", "Be", "Be", "Be", "Be"], "positions_angstrom": [[1.884, 6.42, 15.13], [1.917, 2.246, 15.124], [5.738, 6.695, 15.114], [5.933, 2.116, 15.096], [1.975, 4.691, 14.996], [1.91, 0.527, 14.927], [5.756, 4.827, 15.266], [5.88, 0.367, 14.978], [7.716, 6.718, 15.328], [7.778, 2.548, 15.038], [3.77, 6.997, 15.389], [3.969, 2.593, 15.293], [0.07, 0.081, 13.143], [-0.004, 4.251, 13.303], [3.754, 0.091, 13.194], [3.916, 4.233, 13.359], [1.926, 6.823, 13.224], [2.056, 2.642, 13.228], [5.758, 6.731, 13.263], [5.761, 2.616, 13.246], [1.938, 6.449, 11.251], [1.953, 2.319, 11.263], [5.801, 6.468, 11.246], [5.806, 2.276, 11.258], [1.934, 4.692, 11.274], [1.932, 0.53, 11.328], [5.814, 4.713, 11.249], [5.823, 0.506, 11.293], [-0.006, 6.835, 11.284], [0.007, 2.636, 11.334], [3.865, 6.848, 11.274], [3.888, 2.626, 11.248], [0.0, 8.407, 9.332], [0.0, 4.192, 9.332], [3.874, 8.407, 9.332], [3.874, 4.192, 9.332], [1.937, 6.824, 9.332], [1.937, 2.609, 9.332], [5.812, 6.824, 9.332], [5.812, 2.609, 9.332], [1.937, 6.447, 7.343], [1.937, 2.232, 7.343], [5.811, 6.447, 7.343], [5.811, 2.232, 7.343], [1.939, 4.669, 7.339], [1.939, 0.454, 7.339], [5.813, 4.669, 7.339], [5.813, 0.454, 7.339], [0.0, 6.845, 7.377], [0.0, 2.63, 7.377], [3.875, 6.845, 7.377], [3.875, 2.63, 7.377], [7.746, 8.214, 5.5], [7.746, 3.999, 5.5], [3.871, 8.214, 5.5], [3.871, 3.999, 5.5], [1.937, 6.834, 5.501], [1.937, 2.619, 5.501], [5.812, 6.834, 5.501], [5.812, 2.619, 5.501], [5.564, 6.854, 17.852], [6.972, 8.597, 17.774], [6.273, 10.937, 17.816], [5.899, 13.051, 16.802], [9.148, 8.027, 17.776], [8.506, 10.275, 17.816], [7.91, 12.562, 17.837], [7.641, 6.509, 16.932], [11.288, 7.361, 16.944], [10.57, 9.67, 17.801], [10.071, 11.928, 17.841], [9.544, 5.791, 17.852], [12.641, 9.101, 17.797], [11.918, 11.258, 16.845], [11.649, 13.564, 17.827], [6.249, 5.761, 19.64], [7.794, 7.448, 19.497], [7.261, 9.803, 19.596], [6.773, 12.01, 19.682], [9.864, 6.953, 19.681], [9.341, 9.213, 19.613], [8.841, 11.484, 19.614], [8.333, 13.688, 19.676], [11.959, 6.388, 19.584], [11.4, 8.64, 19.596], [10.896, 10.886, 19.65], [10.41, 13.172, 19.61], [5.736, 8.08, 19.617], [5.208, 10.326, 19.676], [12.46, 12.517, 19.614], [5.419, 6.822, 21.443], [6.969, 8.508, 21.443], [6.452, 10.756, 21.443], [5.936, 13.004, 21.443], [9.035, 7.946, 21.443], [8.519, 10.194, 21.443], [8.002, 12.442, 21.443], [7.486, 6.26, 21.443], [11.102, 7.384, 21.443], [10.585, 9.632, 21.443], [10.069, 11.88, 21.443], [9.552, 5.698, 21.443], [12.652, 9.07, 21.443], [12.135, 11.318, 21.443], [11.618, 13.566, 21.443], [6.28, 5.885, 23.228], [7.83, 7.571, 23.228], [7.314, 9.819, 23.228], [6.797, 12.067, 23.228], [9.896, 7.009, 23.228], [9.38, 9.257, 23.228], [8.863, 11.505, 23.228], [8.347, 13.753, 23.228], [11.963, 6.447, 23.228], [11.446, 8.695, 23.228], [10.93, 10.943, 23.228], [10.413, 13.191, 23.228], [5.764, 8.133, 23.228], [5.247, 10.381, 23.228], [12.479, 12.629, 23.228]]}, "structure_relaxed_by_DFT": {"cell_angstrom": [[7.749, 0.0, 0.0], [0.0, 8.43, 0.0], [0.0, 0.0, 28.728]], "elements": ["Ti", "Ti", "Ti", "Ti", "O", "O", "O", "O", "O", "O", "O", "O", "Pb", "Pb", "Pb", "Pb", "O", "O", "O", "O", "Ti", "Ti", "Ti", "Ti", "O", "O", "O", "O", "O", "O", "O", "O", "Pb", "Pb", "Pb", "Pb", "O", "O", "O", "O", "Ti", "Ti", "Ti", "Ti", "O", "O", "O", "O", "O", "O", "O", "O", "Pb", "Pb", "Pb", "Pb", "O", "O", "O", "O", "Be", "Be", "Be", "Be", "Be", "Be", "Be", "Be", "Be", "Be", "Be", "Be", "Be", "Be", "Be", "Be", "Be", "Be", "Be", "Be", "Be", "Be", "Be", "Be", "Be", "Be", "Be", "Be", "Be", "Be", "Be", "Be", "Be", "Be", "Be", "Be", "Be", "Be", "Be", "Be", "Be", "Be", "Be", "Be", "Be", "Be", "Be", "Be", "Be", "Be", "Be", "Be", "Be", "Be", "Be", "Be", "Be", "Be", "Be", "Be"], "positions_angstrom": [[1.896, 6.417, 15.074], [1.939, 2.256, 15.072], [5.745, 6.693, 15.103], [5.927, 2.118, 15.071], [1.991, 4.687, 14.959], [1.93, 0.536, 14.885], [5.764, 4.833, 15.216], [5.87, 0.368, 14.942], [7.729, 6.712, 15.301], [7.785, 2.538, 14.969], [3.77, 6.984, 15.381], [3.979, 2.596, 15.242], [0.06, 0.091, 13.144], [-0.008, 4.252, 13.282], [3.791, 0.104, 13.163], [3.925, 4.248, 13.306], [1.933, 6.817, 13.203], [2.075, 2.652, 13.19], [5.758, 6.751, 13.237], [5.761, 2.619, 13.214], [1.94, 6.45, 11.239], [1.954, 2.312, 11.25], [5.806, 6.467, 11.244], [5.808, 2.275, 11.25], [1.939, 4.689, 11.25], [1.938, 0.522, 11.31], [5.816, 4.705, 11.235], [5.821, 0.5, 11.279], [-0.003, 6.829, 11.27], [0.01, 2.622, 11.318], [3.867, 6.84, 11.256], [3.89, 2.617, 11.222], [0.0, 8.407, 9.332], [0.0, 4.192, 9.332], [3.874, 8.407, 9.332], [3.874, 4.192, 9.332], [1.937, 6.824, 9.332], [1.937, 2.609, 9.332], [5.812, 6.824, 9.332], [5.812, 2.609, 9.332], [1.937, 6.447, 7.343], [1.937, 2.232, 7.343], [5.811, 6.447, 7.343], [5.811, 2.232, 7.343], [1.939, 4.669, 7.339], [1.939, 0.454, 7.339], [5.813, 4.669, 7.339], [5.813, 0.454, 7.339], [0.0, 6.845, 7.377], [0.0, 2.63, 7.377], [3.875, 6.845, 7.377], [3.875, 2.63, 7.377], [7.746, 8.214, 5.5], [7.746, 3.999, 5.5], [3.871, 8.214, 5.5], [3.871, 3.999, 5.5], [1.937, 6.834, 5.501], [1.937, 2.619, 5.501], [5.812, 6.834, 5.501], [5.812, 2.619, 5.501], [5.601, 6.867, 17.828], [6.98, 8.606, 17.733], [6.252, 10.947, 17.782], [5.898, 13.033, 16.745], [9.17, 8.008, 17.757], [8.456, 10.289, 17.77], [7.861, 12.608, 17.857], [7.66, 6.502, 16.901], [11.334, 7.384, 16.923], [10.541, 9.692, 17.751], [10.031, 11.925, 17.788], [9.537, 5.78, 17.86], [12.632, 9.137, 17.787], [11.893, 11.247, 16.809], [11.683, 13.494, 17.838], [6.251, 5.688, 19.572], [7.765, 7.377, 19.382], [7.238, 9.795, 19.579], [6.774, 11.987, 19.68], [9.847, 6.918, 19.678], [9.301, 9.212, 19.567], [8.838, 11.457, 19.595], [8.342, 13.658, 19.695], [11.954, 6.35, 19.546], [11.369, 8.627, 19.565], [10.897, 10.897, 19.613], [10.412, 13.135, 19.585], [5.722, 8.076, 19.592], [5.185, 10.32, 19.664], [12.468, 12.503, 19.646], [5.409, 6.811, 21.437], [6.959, 8.497, 21.437], [6.442, 10.745, 21.437], [5.926, 12.993, 21.437], [9.025, 7.935, 21.437], [8.509, 10.183, 21.437], [7.992, 12.431, 21.437], [7.476, 6.249, 21.437], [11.092, 7.373, 21.437], [10.575, 9.621, 21.437], [10.058, 11.869, 21.437], [9.542, 5.687, 21.437], [12.641, 9.059, 21.437], [12.125, 11.307, 21.437], [11.608, 13.555, 21.437], [6.27, 5.874, 23.222], [7.82, 7.56, 23.222], [7.303, 9.808, 23.222], [6.787, 12.056, 23.222], [9.886, 6.998, 23.222], [9.37, 9.246, 23.222], [8.853, 11.494, 23.222], [8.336, 13.742, 23.222], [11.952, 6.436, 23.222], [11.436, 8.684, 23.222], [10.919, 10.932, 23.222], [10.403, 13.18, 23.222], [5.754, 8.122, 23.222], [5.237, 10.37, 23.222], [12.469, 12.618, 23.222]]}, "notes_on_the_results": {"warnings": ["The first layer has been pulled out of shape. For 3 of its 15 Be, the nearest atom of the film's other layers is 2.89 to 3.05 Å away, against 2.19 Å as it was laid. Parting the film just behind that layer wasn't calculated.", "By PET-MAD's energies of known phases, these two would react, by 0.68 eV an atom. This is their contact before any new phase has grown."]}, "run_times": ["search of a film's placings with PET-MAD (120 atoms): 111 s on 16 vCPUs (Intel Xeon).", "r²SCAN+rVV10 relaxation of a slab, 5 runs (60 to 120 atoms): 39 to 658 s each on 16 vCPUs (AMD EPYC, Intel Xeon).", "r²SCAN+rVV10 levels of a slab (120 atoms): 65 s on 16 vCPUs (Intel Xeon)."]}